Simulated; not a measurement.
{"formula": "CaWO4·2H2O", "space_group": "C2/c", "property": "refractive index and optical absorption", "method": {"name": "r²SCAN+rVV10 by independent particles, moved to HSE06's gap, without excitons, local fields, phonons or spin–orbit coupling", "program": "dft", "known_error": "In our tests on 54 crystals with direct gaps over 1.2 eV, it missed the refractive index measured below the gap by 3% on average, while Abbe numbers were about a quarter too high, and absorption near the edge was often only half the measured."}, "notes": ["Local fields would lower the index and the absorption most for light polarised perpendicular to its layers. In our tests on four layered semiconductors, that index less the one within the layers was 0.2 to 0.6 too high, so a large birefringence may be half the real one, and a small one many times too small or of the wrong sign. If p, d or f levels of W form a band edge, spin–orbit coupling mixes them, which can brighten a weak or forbidden transition, though not one that parity forbids, and can shrink the spread between polarisations.", "The onsets share the error of HSE06's gap. In our tests on 35 oxides of early transition metals to which it gave over 4 eV, HSE06's gap was always wider than the measured one, mostly an edge of absorption, by 1.0 eV on average.", "The remaining notes are on the crystal's structure and ground state.", "In a wide-gap oxide of Ti, V, Nb, Ta, Mo or W, the gap in r²SCAN+rVV10 is typically 0 to 15% below the measured edge of absorption, by our tests."], "values": {"refractive_index_at_long_wavelengths": 1.7, "electronic_permittivity": 2.9, "refractive_index_at_589_nm": 1.72, "refractive_index_at_589_nm_by_polarisation": {"at 19° from c": 1.71, "along b": 1.72, "at 51° from a": 1.73}, "birefringence_at_long_wavelengths": 0.017, "birefringence_at_589_nm": 0.019, "abbe_number": 47, "onset_of_direct_absorption_at_1_per_μm_eV": 6.83, "onset_above_band_gap_eV": 0.08, "onset_of_direct_absorption_at_10_per_μm_eV": 6.98, "direct_absorption_at_589_nm_per_μm": 0, "efficiency_of_an_ideal_solar_cell_0.5_μm_thick_by_direct_absorption_percent": 0.0}, "structure": {"cell": {"a": 6.917, "b": 15.512, "c": 6.103, "beta": 121.79}, "sites": [["Ca", "4e", 0, 0.1811, 0.25], ["W", "4e", 0, 0.6651, 0.25], ["O", "8f", 0.1192, 0.2686, 0.6104], ["O", "8f", 0.2086, 0.0715, 0.5366], ["O", "8f", 0.2746, 0.1007, 0.0164], ["H", "8f", 0.221, 0.0091, 0.5222], ["H", "8f", 0.2364, 0.0812, 0.7095]], "relaxed_in": "r²SCAN+rVV10", "starting_structure": "a calculated one from the Open Quantum Materials Database"}, "ground_state": {"method": "r²SCAN+rVV10", "program": "dft", "energy_above_hull_meV_per_atom": 56, "magnetic_order": "none"}, "notes_on_the_results": {"notes": ["Every transition is moved up by 1.26 eV, which makes the least direct gap 6.76 eV, as in HSE06. That is also its band gap, to within 0.02 eV.", "The transition across r²SCAN+rVV10's least direct gap, at Γ, is forbidden or nearly so: its Kane energy 2|p|²/m is under 0.01 eV. The first transition at that point whose mean Kane energy is 1 eV or more lies 0.22 eV higher.", "Some polarisation reaches 1 per μm at 6.81 eV, and at 6.93 eV all of them do, a spread of 0.12 eV. The first polarisation lies at 11° from a and the last along b, 90° apart.", "Up to 14 eV, the mean ε₂, smoothed by 0.1 eV, has peaks of 5.6 at 7.4 eV, 3.0 at 9.1 eV, 4.9 at 10.4 eV and 4.6 at 10.9 eV."]}, "run_times": {"this_property": ["HSE06 single point with band energies (24 atoms, 20 k-points, bands at 6 k-points): 28 s on 16 vCPUs (Intel Xeon).", "r²SCAN+rVV10 single point with independent-particle optics (24 atoms, 63 k-points, 148 bands, k·p interpolation between the k-points): 43 s on 16 vCPUs (Intel Xeon).", "r²SCAN+rVV10 single point with independent-particle optics (24 atoms, 63 k-points, 1 k-point for the optics, 62 empty bands): 22 s on 16 vCPUs (Intel Xeon).", "Together these used 25 vCPU-minutes."]}}